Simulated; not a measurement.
{"formula": "K2Ag4S3", "space_group": "C2/m", "property": "point defect", "of": {"defect": "interstitial H"}, "method": {"name": "r²SCAN supercell at one k-point, searched from several starting structures in PBEsol, corrected for its size, and set against HSE06's band edges", "program": "VASP 6.6.1, with our DFT code for the band edges and the permittivity, and pydefect 0.10.1 for the correction", "known_error": "Hydrogen's levels were 0.07 eV from measured ones on average in eight semiconductors; formation energies were 0.5 eV off for Schottky and Frenkel pairs, nearly all in halides, and a like calculation of neutral oxygen vacancies was 0.8 eV off."}, "notes": ["H₂ is taken as no richer than at 1000 K and 1 bar, and all else is at 0 K. Steam and hydrogen's other gaseous compounds are counted only as solids at 0 K, so in a crystal that hydrogen reduces easily the true formation energy is higher.", "The remaining notes are on the crystal's structure and ground state.", "r²SCAN puts Cu's and Ag's filled d levels too high, so such a compound's gap is typically 0.6 to 1.1 eV too narrow, and can close."], "caution": "Some of these results are doubtful; see the notes after them.", "structure": {"cell": {"a": 17.573, "b": 4.265, "c": 11.586, "beta": 108.25}, "sites": [["K", "4i", 0.1679, 0, 0.3404], ["K", "4i", 0.3134, 0, 0.1587], ["Ag", "4i", 0.092, 0, 0.0111], ["Ag", "4i", 0.0888, 0, 0.5848], ["Ag", "4i", 0.4777, 0, 0.8677], ["Ag", "4i", 0.4868, 0, 0.6223], ["S", "4i", 0.0332, 0, 0.7753], ["S", "4i", 0.3378, 0, 0.886], ["S", "4i", 0.354, 0, 0.4595]], "relaxed_in": "r²SCAN", "starting_structure": "a measured one from the Crystallography Open Database"}, "values": {"host_band_gap_eV": 0.88, "stable_charges": [1, -1], "further_charges_may_be_stable": true, "transition_levels": [{"charges": "+1/-1", "above_valence_band_eV": 0.77, "below_conduction_band_eV": 0.1}], "formation_energy_with_fermi_level_at_valence_band_top_eV": {"+1": 0.66, "-1": 2.21}, "formation_energy_with_fermi_level_in_mid_gap_eV": 1.1, "growth_for_these_energies": {"favours_the_defect": "most", "chemical_potentials_from_elements_at_0_K_eV": {"H": -0.71}, "in_equilibrium_with": ["H₂ gas at 1000 K and 1 bar"]}}, "ground_state": {"method": "r²SCAN", "program": "our DFT code", "energy_above_hull_meV_per_atom": 0, "magnetic_order": "none"}, "notes_on_the_results": {"notes": ["Charges from +1 to −1 were calculated, in a supercell of 54 atoms whose images lie 10.9 Å apart. There, at one mean-value k-point, away from Γ, VASP relaxed twelve defect structures with PBEsol, and then, with r²SCAN, the best at each charge that the defect held. A relaxation stops, often at its first step in the second functional, once it is predicted to gain under 4 meV more in the first or 8 meV in the second, and that gain is counted. One that runs out of steps may have up to 50 meV left. The size correction (after Kumagai and Oba) uses a static permittivity of 8 to 22 by axis, from our DFT code's perturbation theory with r²SCAN. That functional gives this crystal a direct gap of only 0.38 eV, so the permittivity is a rough one, from a coarse k-mesh that avoids the points of high symmetry.", "Aligned by the mean electrostatic potential, HSE06's valence-band top lies 0.42 eV below r²SCAN's, and its conduction-band bottom 0.09 eV above r²SCAN's, whose gap is 0.37 eV with the supercell's settings. Unless it is said below, a deep level stays put while those edges move, so its depth changes by that edge's shift.", "The level (+1/−1) takes more than one electron at once, but there the charge 0 lies 0.08 eV higher by a hydrogen-like estimate, so near that a negative U isn't shown.", "At a charge of +1, it has 1 S at 1.37 Å. At a charge of −1, it has 4 Ag at 1.85 to 1.97 Å.", "The level (+1/−1) lies so near the conduction-band bottom that the charge −1 may not be stable. Only its likeliest places were calculated, so a lower one may have been missed. Only the nearest neighbours are listed, so longer bonds may be left out."]}, "run_times": {"this_property": ["Our DFT code, r²SCAN single point (18 atoms, 36 k-points): 22 s on 4 vCPUs (Intel Xeon).", "Our DFT code, HSE06 single point, 2 runs (18 atoms, 60 k-points): 3.1 to 3.4 min each on 32 vCPUs (Intel Xeon).", "Our DFT code, r²SCAN single point with band energies (18 atoms, 60 k-points, bands at 4 k-points): 51 s on 4 vCPUs (Intel Xeon).", "Our DFT code, r²SCAN DFPT permittivity and Born charges with their ground state (18 atoms, 25 k-points): 9.2 min on 16 vCPUs (Intel Xeon).", "Our DFT code, r²SCAN DFPT Γ-point phonons with their ground state (18 atoms, 25 k-points): 14 min on 16 vCPUs (AMD EPYC).", "pydefect, finite-size charge corrections, 12 runs: 2 to 4 s each on 4 vCPUs, summing to 27 s.", "Its runs, timed or not, include those on the perfect crystal, and any on an element, but not those behind its hull of competing phases."]}}